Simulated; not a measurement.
{"formula": "HgCd2SeS2", "space_group": "Cmc2_1", "property": "Raman spectrum", "method": {"name": "harmonic modes at Γ, from force constants by displacements in r²SCAN+rVV10, and Born charges and Raman tensors by perturbation theory in r²SCAN, with Placzek's formula for a powder's areas at 532 nm and 300 K, off resonance", "program": "The DFT code, with our own scripts for the modes, their symmetries and their areas", "known_error": "In our tests on 40 insulators, half of 110 measured Raman lines were met within 1.4%, and nine in ten within 7%; the line of largest area was the one that is measured strongest in 8 of 10 crystals (whose spectra we took from memory), and no efficiency was set against a measured one."}, "notes": ["Strongest means of largest area. Widths aren't calculated, and a narrow line may stand taller.", "Only a few kinds of bond are examined in naming a mode's motion, so it may also stretch others.", "Polar modes are given at their transverse frequencies, with only the Raman area that is scattered within about 15 cm⁻¹ of those. Their longitudinal and oblique waves scatter at other frequencies, and are left out of the lines, the total and the shares.", "Stability away from Γ wasn't calculated.", "The values leave out spin–orbit coupling.", "The remaining notes are on the crystal's structure and ground state.", "Without spin–orbit coupling, a narrow gap in r²SCAN+rVV10 of a compound of Sb, Te, Hg or Tl can be too wide as well as too narrow."], "caution": "Some of these results are doubtful; see the notes after them.", "values": {"lines_allowed_by_symmetry": 33, "strongest_line_cm-1": 50, "strongest_line_percent_of_area": 13, "strongest_line_efficiency_1e-9_per_cm_per_sr": 130, "total_efficiency_1e-9_per_cm_per_sr": 1000, "lines": [{"frequency_cm-1": 24, "symmetry": "A1", "area_percent_of_strongest": null, "kinetic_energy_and_motion": "Hg 68%, Cd 16%"}, {"frequency_cm-1": 28, "symmetry": "A2", "area_percent_of_strongest": null, "kinetic_energy_and_motion": "Hg 57%, Cd 28%"}, {"frequency_cm-1": 37, "symmetry": "B2", "area_percent_of_strongest": null, "kinetic_energy_and_motion": "Hg 74%"}, {"frequency_cm-1": 40, "symmetry": "A1", "area_percent_of_strongest": null, "kinetic_energy_and_motion": "Cd 51%, Hg 37%"}, {"frequency_cm-1": 46, "symmetry": "B1", "area_percent_of_strongest": null, "kinetic_energy_and_motion": "Hg 44%, Cd 42%"}, {"frequency_cm-1": 50, "symmetry": "B2", "area_percent_of_strongest": 100, "kinetic_energy_and_motion": "Cd 53%, Hg 33%"}, {"frequency_cm-1": 51, "symmetry": "A2", "area_percent_of_strongest": 18, "kinetic_energy_and_motion": "Cd 57%, Hg 24%, Se 15%"}, {"frequency_cm-1": 56, "symmetry": "A1", "area_percent_of_strongest": 57, "kinetic_energy_and_motion": "Cd 73%, Hg 16%"}, {"frequency_cm-1": 61, "symmetry": "A2", "area_percent_of_strongest": "<1", "kinetic_energy_and_motion": "Cd 87%"}, {"frequency_cm-1": 64, "symmetry": "B1", "area_percent_of_strongest": 14, "kinetic_energy_and_motion": "Cd 88%"}, {"frequency_cm-1": 105, "symmetry": "B2", "area_percent_of_strongest": "<1", "kinetic_energy_and_motion": "Cd 58%, Hg 36%"}, {"frequency_cm-1": 108, "symmetry": "A1", "area_percent_of_strongest": 61, "kinetic_energy_and_motion": "Cd 61%, Hg 27%"}, {"frequency_cm-1": 121, "symmetry": "B1", "area_percent_of_strongest": "<1", "kinetic_energy_and_motion": "Cd 80%, Hg 15%"}, {"frequency_cm-1": 121, "symmetry": "A2", "area_percent_of_strongest": 4, "kinetic_energy_and_motion": "Cd 80%"}, {"frequency_cm-1": 127, "symmetry": "B2", "area_percent_of_strongest": "<1", "kinetic_energy_and_motion": "Cd 89%"}, {"frequency_cm-1": 150, "symmetry": "A1", "area_percent_of_strongest": 65, "kinetic_energy_and_motion": "Se 77%"}, {"frequency_cm-1": 158, "symmetry": "B2", "area_percent_of_strongest": 38, "kinetic_energy_and_motion": "Se 80%"}, {"frequency_cm-1": 174, "symmetry": "A1", "area_percent_of_strongest": 27, "kinetic_energy_and_motion": "Se 76%, Cd 19%"}, {"frequency_cm-1": 174, "symmetry": "B1", "area_percent_of_strongest": 15, "kinetic_energy_and_motion": "Se 63%, Cd 28%"}, {"frequency_cm-1": 175, "symmetry": "B2", "area_percent_of_strongest": 8, "kinetic_energy_and_motion": "Se 82%"}, {"frequency_cm-1": 180, "symmetry": "A2", "area_percent_of_strongest": 31, "kinetic_energy_and_motion": "Se 71%, Cd 28%"}, {"frequency_cm-1": 240, "symmetry": "A1", "area_percent_of_strongest": 88, "kinetic_energy_and_motion": "S 87%; stretches Cd–S and Hg–S"}, {"frequency_cm-1": 242, "symmetry": "A2", "area_percent_of_strongest": 21, "kinetic_energy_and_motion": "S 90%; stretches Hg–S"}, {"frequency_cm-1": 245, "symmetry": "B1", "area_percent_of_strongest": 25, "kinetic_energy_and_motion": "S 80%; stretches Cd–S and Hg–S"}, {"frequency_cm-1": 246, "symmetry": "B2", "area_percent_of_strongest": 25, "kinetic_energy_and_motion": "S 83%; stretches Cd–S"}, {"frequency_cm-1": 259, "symmetry": "A1", "area_percent_of_strongest": 61, "kinetic_energy_and_motion": "S 84%; stretches Cd–S"}, {"frequency_cm-1": 270, "symmetry": "B1", "area_percent_of_strongest": 6, "kinetic_energy_and_motion": "S 93%; stretches Cd–S"}, {"frequency_cm-1": 271, "symmetry": "B2", "area_percent_of_strongest": 10, "kinetic_energy_and_motion": "S 90%; stretches Cd–S"}, {"frequency_cm-1": 271, "symmetry": "A2", "area_percent_of_strongest": "<1", "kinetic_energy_and_motion": "S 92%; stretches Cd–S"}, {"frequency_cm-1": 280, "symmetry": "A2", "area_percent_of_strongest": "<1", "kinetic_energy_and_motion": "S 90%; stretches Cd–S"}, {"frequency_cm-1": 287, "symmetry": "A1", "area_percent_of_strongest": 72, "kinetic_energy_and_motion": "S 90%; stretches Cd–S"}, {"frequency_cm-1": 288, "symmetry": "B1", "area_percent_of_strongest": 3, "kinetic_energy_and_motion": "S 92%; stretches Cd–S"}, {"frequency_cm-1": 289, "symmetry": "B2", "area_percent_of_strongest": 20, "kinetic_energy_and_motion": "S 95%; stretches Cd–S"}], "optical_modes_by_where_symmetry_allows_them": {"Raman": "8A2", "Raman and infrared": "9A1 + 7B1 + 9B2"}, "mean_electronic_permittivity": 6.8}, "structure": {"cell": {"a": 12.623, "b": 7.278, "c": 6.87}, "sites": [["Hg", "4a", 0, 0.1774, 0], ["Cd", "8b", 0.1722, 0.3383, 0.4831], ["Se", "4a", 0, 0.1718, 0.6115], ["S", "8b", 0.1696, 0.3363, 0.114]], "relaxed_in": "r²SCAN+rVV10", "starting_structure": "a calculated one from the Alexandria database"}, "ground_state": {"method": "r²SCAN+rVV10", "program": "dft", "energy_above_hull_meV_per_atom": 29, "magnetic_order": "none"}, "notes_on_the_results": {"notes": ["Its lines under 50 cm⁻¹ aren't counted among the strongest, in the shares or in the efficiencies. They lie close to the laser's own line, and their areas go nearly as the inverse square of an unsure frequency. As calculated, and in percent of the strongest line above 50 cm⁻¹, those areas are 491 at 24, 138 at 28, 10 at 37, 403 at 40 and 41 at 46 cm⁻¹.", "The line at 240 cm⁻¹ is 88% as strong as the strongest, so a small error could make them change places.", "In the vibration at 50 cm⁻¹, with the largest move of an atom taken as 0.1 Å, the first-order changes of length include −0.02 to +0.02 Å for Cd–S (2.53 to 2.54 Å long), −0.02 to +0.02 Å for Hg–S (2.56 Å long) and −0.05 to +0.05 Å for Hg–Se (2.65 to 2.67 Å long).", "With a least direct gap of only 0.81 eV in r²SCAN+rVV10, the Raman strengths are rough, and in our test a gap of 1.2 eV gave ZnO the wrong strongest line. They grow fast as a gap narrows, so any error in the gap shows in them, and a laser of 2.33 eV that is near the real gap, or above it, gives other strengths, by resonance."]}, "run_times": {"this_property": ["r²SCAN+rVV10 finite-difference Γ-point phonons with their ground state (12 atoms, 72 k-points): 3.8 min on 16 vCPUs (AMD EPYC).", "r²SCAN DFPT permittivity and Born charges with their ground state (12 atoms, 72 k-points, further k-points of its own for the field's response): 69 s on 16 vCPUs (AMD EPYC).", "r²SCAN DFPT Raman tensors and χ⁽²⁾ with their ground state (12 atoms, 4×4×4 k-mesh, 6×6×6 k-mesh for the density and further k-points of its own for the field's response): 16 min on 16 vCPUs (AMD EPYC).", "Together these used 5.5 vCPU-hours."]}}